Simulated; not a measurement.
{"formula": "Na3Fe(AsO4)(BO3)", "space_group": "P2_1/m", "property": "magnetic ground state among collinear orders", "method": {"name": "r²SCAN+U (U = 2.5 eV on Fe)", "program": "dft", "known_error": "On oxides and halides with a U in our tests, it told rightly whether a magnet has a net moment or is an antiferromagnet in 158 of 184, missed measured ordered moments by 0.3 μB on average, and gave an order to 10 of 11 that really have none. Its competing phases and elements may have used any of our builds. Put on one zero, their energies agreed within 0.13 meV per atom in nine of ten, but about one magnetic run in fifty ended in another state."}, "notes": ["The moments are spins alone, and a site's is that within a sphere whose radius is about 0.4 of its atom's shortest bond.", "A label such as O1 counts that element's sites, in the structure's order.", "In our tests on oxides, the gap in r²SCAN with a U missed measured ones by 0.5 eV on average, and was about as often too wide as too narrow."], "caution": "Some of these results are doubtful; see the notes after them.", "structure": {"cell": {"a": 5.257, "b": 6.745, "c": 8.98, "beta": 91.07}, "sites": [["Na", "2e", 0.2427, 0.25, 0.0732], ["Na", "4f", 0.2448, 0.0022, 0.7572], ["Fe", "2e", 0.7761, 0.25, 0.6698], ["B", "2e", 0.728, 0.25, 0.9384], ["As", "2e", 0.2884, 0.25, 0.4235], ["O", "2e", 0.1331, 0.25, 0.585], ["O", "2e", 0.5277, 0.25, 0.8328], ["O", "2e", 0.6059, 0.25, 0.4646], ["O", "2e", 0.6937, 0.25, 0.0857], ["O", "2e", 0.9642, 0.25, 0.8704], ["O", "4f", 0.2149, 0.0543, 0.3139]], "relaxed_in": "r²SCAN+U (U = 2.5 eV on Fe)", "starting_structure": "a calculated one from the Materials Project"}, "values": {"magnetic_order": "antiferromagnetic", "kind_of_order_is_decided_in_this_method": true, "net_moment_μB_per_formula_unit": 0.0, "site_moments_μB": {"Fe": [3.98, -3.98], "O1": [0.05, -0.05], "O2": [0.12, -0.12], "O3": [0.07, -0.07], "O5": [0.11, -0.11], "O6": [0.05, -0.05]}, "list_of_orders": [{"order": "the ground state's order (spins opposed in half of the Fe–Fe pairs at 5.15 Å, none at 5.26 Å and half at 7.18 Å)", "energy_meV_per_magnetic_atom": -10.8}, {"order": "spins opposed in half of the Fe–Fe pairs at 5.15 Å, all at 5.26 Å and half at 7.18 Å", "energy_meV_per_magnetic_atom": -9.5}, {"order": "spins opposed in all of the Fe–Fe pairs at 5.15 Å, none at 5.26 Å and all at 7.18 Å", "energy_meV_per_magnetic_atom": -2.4}, {"order": "spins opposed in all of the Fe–Fe pairs at 5.15 Å, none at 5.26 Å and none at 7.18 Å", "energy_meV_per_magnetic_atom": -2.4}, {"order": "parallel spins", "energy_meV_per_magnetic_atom": 0}]}, "ground_state": {"method": "r²SCAN+U", "program": "dft", "energy_above_hull_meV_per_atom": 27}, "notes_on_the_results": {"notes": ["By their coarse meshes of k-points, the list's energies can be several meV off.", "Spins are opposed in half of the Fe–Fe pairs at 5.15 Å and in none at 5.26 Å.", "This is the lowest state found from 11 collinear starts. The list's distances and energies, per Fe, are from rougher runs with fewer k-points, on the structure relaxed from parallel spins. With the full k-points, and relaxed only where that promised a gain, this state lies 10.8 meV per Fe below parallel spins. Relaxing this order promised next to no gain, so its structure is the one to which the parallel start relaxed. The list leaves out further states, from −1.1 up."]}}